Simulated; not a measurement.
{"formula": "ZrTi4In3", "space_group": "P4/mmm", "property": "orbital make-up of the electronic states", "method": {"name": "r²SCAN, with Löwdin's projections of the states", "program": "our DFT code", "known_error": "In our tests on 61 crystals, our DFT code and VASP agreed within 0.05 eV on a centre and 1 point on a share nine times in ten, but another choice of orbitals often changes a share by 10 to 60% of itself, and typically moves a centre by 0.1 eV, or by 0.3 for an early metal's d and 0.7 for a metal's p."}, "notes": ["Our DFT code projects the states on free atoms' orbitals, made orthogonal by Löwdin's method, and our own script averages over energy, so counts and shares are approximate.", "A shell's centre is the mean energy of the middle 80% of its filled states, over all its element's atoms, and its marks are the means around their 10% and 90% points. Its count includes its share of the bonds, so a formally empty shell has one too.", "Energies are from the Fermi level, and states are counted down to −17 eV. A shell may have gaps between its marks, so its centre is a mean and needn't be a level. Weight in a distant band can pull a mark far out, and the centre too.", "Densities of states are of both spins, and are converged to about 5%, except beside narrow peaks and in dips. Those at the Fermi level are averaged over about 0.1 eV, so beside a steep edge they take in its tail.", "The rest of the states lies in shells that aren't named, such as most elements' outer s, or in no orbital, as between the atoms. Most metals' empty p shells aren't projected on, so their neighbours' counts and shares take in part of that weight.", "These states are calculated without spin–orbit coupling, which would split In 5p.", "The remaining notes are on the crystal's structure and ground state.", "r²SCAN can give a metal moments that are too large, or that the real one lacks, and can choose the wrong order."], "structure": {"cell": {"a": 4.2, "c": 8.906}, "sites": [["Zr", "1a", 0, 0, 0], ["Ti", "4i", 0, 0.5, 0.2523], ["In", "1b", 0, 0, 0.5], ["In", "1c", 0.5, 0.5, 0], ["In", "1d", 0.5, 0.5, 0.5]], "relaxed_in": "r²SCAN", "starting_structure": "a calculated one from the Alexandria database"}, "values": {"filled_shells": {"Zr 4d": {"electrons_per_atom": 3.2, "centre_eV": -1.39, "lower_mark_eV": -3.9, "upper_mark_eV": -0.3}, "Ti 3d": {"electrons_per_atom": 2.9, "centre_eV": -1.26, "lower_mark_eV": -3.3, "upper_mark_eV": -0.3}, "In 5s": {"electrons_per_atom": 1.1, "centre_eV": -6.19, "lower_mark_eV": -8.7, "upper_mark_eV": -3.0}, "In 5p": {"electrons_per_atom": 2.5, "centre_eV": -2.79, "lower_mark_eV": -6.4, "upper_mark_eV": -0.9}}, "states_at_the_fermi_level_per_eV_per_atom": 0.72, "mean_states_per_eV_per_atom_in_ranges_from_the_fermi_level": {"−1.5 to 0 eV": 0.91, "−0.3 to 0 eV": 0.87, "0 to 0.3 eV": 0.68, "0 to 1.5 eV": 0.94}, "shares_at_the_fermi_level_percent": {"Ti 3d": 61, "Zr 4d": 20, "In 5p": 9, "In 5s": 1, "the rest": 8}, "states_at_the_fermi_level_per_eV_per_atom_of_its_element": {"Zr 4d": 1.14, "Ti 3d": 0.89, "In 5s": 0.019, "In 5p": 0.18}}, "ground_state": {"method": "r²SCAN", "program": "our DFT code", "energy_above_hull_meV_per_atom": 58, "magnetic_order": "antiferromagnetic"}, "notes_on_the_results": {"notes": ["Within 1.5 eV of the Fermi level the density of states, per eV and atom and averaged over about 0.1 eV, is highest (1.31) at −0.35 eV. Within 1.5 eV of the Fermi level it is lowest (0.57) at −0.80 eV."]}, "run_times": {"this_property": ["Our DFT code, r²SCAN single point with density of states (8 atoms, 324 k-points, 2,048-point k-mesh for the density of states, spin-polarised): 49 s on 16 vCPUs (AMD EPYC)."]}}